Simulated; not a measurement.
{"formula": "Ti2FeCo", "space_group": "P4/mmm", "property": "electric field gradients and quadrupole couplings", "method": {"name": "r²SCAN", "program": "dft", "known_error": "In our tests on 74 crystals, none a known magnet or with a U, 83 quadrupole couplings lay typically 10% from the measured ones, but small ones can be far off, and in four salts with nearly degenerate d orbitals Fe's Mössbauer splittings were mostly 1.6 to 3 times too large."}, "notes": ["The gradients are for atoms at rest. Vzz is the tensor's principal value of largest size. A coupling is the size of eQVzz/h, for the isotope's tabulated quadrupole moment Q (Stone, IAEA, INDC(NDS)-0833, 2021).", "The gradients are those of the magnetic state, whose order, uneven filling of the orbitals or slight distortion can give a site a gradient or an asymmetry that the structure's symmetry forbids. Where it makes a site's atoms differ, the largest is given. An NQR line leaves out the hyperfine field of that order, which would split it.", "The remaining notes are on the crystal's structure and ground state.", "r²SCAN puts the magnetic metals Cr, Fe and Co too low in energy beside many of their compounds, so one that has been made can seem unstable, most of all where that element is among its competing phases.", "r²SCAN can give a metal moments that are too large, or that the real one lacks, and can choose the wrong order."], "caution": "Some of these results are doubtful; see the notes after them.", "structure": {"cell": {"a": 2.981, "c": 5.969}, "sites": [["Ti", "2g", 0, 0, 0.2464], ["Fe", "1c", 0.5, 0.5, 0], ["Co", "1d", 0.5, 0.5, 0.5]], "relaxed_in": "r²SCAN", "starting_structure": "a calculated one from the Alexandria database"}, "values": {"sites": {"Ti": {"Vzz_1e21_V_per_m2": 0.0}, "Fe": {"Vzz_1e21_V_per_m2": 0.55, "asymmetry": 0.0}, "Co": {"Vzz_1e21_V_per_m2": -0.56, "asymmetry": 0.0, "Vzz_axis": "along c", "isotope": "59Co", "quadrupole_coupling_size_MHz": 5.67, "highest_NQR_line_MHz": 1.22}}}, "ground_state": {"method": "r²SCAN", "program": "dft", "energy_above_hull_meV_per_atom": 1, "magnetic_order": "ferrimagnetic"}, "notes_on_the_results": {"notes": ["By Löwdin's projections, Co's d orbitals hold 7.81 electrons, and dxy + dx²−y² − (dxz + dyz)/2 − dz² is −0.01, with z along the axis of Vzz. These counts move charge from anions to cations, so they compare only between sites with like neighbours, and to about 0.03 electron. A positive imbalance makes Vzz more positive, but uneven p orbitals, which aren't counted, often outweigh it.", "At Ti, Vzz is under 0.005 in size, and is counted as zero.", "At Fe, a coarser mesh of k-points may change the gradient by up to a quarter, or by 0.04 × 10²¹ V/m² where it is small."]}, "run_times": {"this_property": ["r²SCAN single point with electric field gradients, 2 runs (4 atoms, spin-polarised): 48 s (7,200 k-points) and 1.9 min (18,772 k-points) on 16 vCPUs (Intel Xeon).", "r²SCAN single point (4 atoms, 3,872 k-points, spin-polarised): 2.4 min on 4 vCPUs (Intel Xeon).", "Together these used 54 vCPU-minutes."]}}